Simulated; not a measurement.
{"formula": "Y2RuZn3", "space_group": "R-3m", "property": "relaxed structure and formation energy", "method": {"name": "r²SCAN", "program": "dft", "known_error": "On alloys and other crystals with few anions or none in our tests, it missed measured formation enthalpies by 0.05 eV per atom and volumes by 1.5% on average. Its competing phases and elements may have used any of our builds. Put on one zero, their energies agreed within 0.13 meV per atom in nine of ten, but about one magnetic run in fifty ended in another state."}, "notes": ["A learned potential took the relaxation's first steps, and DFT finished it. No distortion of lower symmetry was looked for, except any that an order of spins or orbitals brings, so the crystal may be unstable against one.", "The hull is built from a list of measured and predicted phases of these elements, in the same method. Most of those were relaxed by a learned potential and then loosely by DFT, which in a few left the potential's cell as it was.", "In our tests the cohesive energies of 22 transition metals missed by 0.4 eV per atom on average, and a compound carries its elements' errors in proportion.", "The states at the Fermi level are averaged over about 0.1 eV.", "The formation energy is relative to hcp Y (ferromagnetic in r²SCAN, unlike the real metal; the moments lower that metal by about 40 meV per Y atom), hcp Ru and hcp Zn.", "Our list of phases has no other structure of this formula, so none was compared."], "values": {"formation_energy_eV_per_atom": -0.411, "energy_above_hull_meV_per_atom": 9, "cohesive_energy_eV_per_atom": 3.57, "band_gap_eV": 0.0, "states_at_fermi_level_per_eV_per_atom": 0.53, "unenhanced_sommerfeld_coefficient_mJ_per_K2_per_mol_of_atoms": 1.24, "density_g_per_cm3": 7.25, "volume_Å3_per_atom": 18.13, "magnetic_order": "none", "dimensions_of_bonding": 3, "is_polar": false, "nearest_neighbours_Å": {"Zn–Zn": 2.65, "Ru–Zn": 2.71, "Y–Ru": 3.1}, "neighbours": {"Y": "3 Ru at 3.10 Å, 9 Zn (6 at 3.15 and 3 at 3.16 Å) and 4 Y (3 at 3.24 and 1 at 3.41 Å)", "Ru": "6 Zn at 2.71 Å and 6 Y at 3.10 Å [icosahedron]", "Zn": "4 Zn at 2.65 Å, 2 Ru at 2.71 Å and 6 Y (4 at 3.15 and 2 at 3.16 Å) [icosahedron]"}, "lowest_mixture_of_other_formulas": [{"formula": "Y2RuZn4", "space_group": "P4/nmm", "share_of_atoms": 0.778, "formation_energy_eV_per_atom": -0.427, "structure_is_by_analogy": true}, {"formula": "Y2RuZn", "space_group": "P4/mmm", "share_of_atoms": 0.222, "formation_energy_eV_per_atom": -0.396, "structure_is_from": "OQMD"}], "energy_above_that_mixture_meV_per_atom": 9}, "structure": {"cell": {"a": 5.296, "c": 13.432}, "sites": [["Y", "6c", 0, 0, 0.3729], ["Ru", "3a", 0, 0, 0], ["Zn", "9d", 0.5, 0, 0.5]], "relaxed_in": "r²SCAN", "before_relaxation": {"source": "a calculated one from the Alexandria database", "space_group": "R-3m", "cell": {"a": 5.35, "c": 13.492}, "sites": [["Y", "6c", 0, 0, 0.3728], ["Ru", "3a", 0, 0, 0], ["Zn", "9d", 0.5, 0, 0.5]]}}, "notes_on_the_results": {"notes": ["No lower state came from starting with parallel or opposed spins."]}, "run_times": {"relaxation_and_ground_state": ["The learned potential PET-MAD, first guess at the structure, which DFT may not use (6 atoms): 17 s on 4 vCPUs (AMD EPYC).", "r²SCAN single point, 9 runs: from 6 s (6 atoms, 7×7×7 k-mesh, light settings) to 19 s (12 atoms, 200 k-points, spin-polarised, light settings) on 4 vCPUs (AMD EPYC), summing to 97 s.", "r²SCAN single point, 2 runs (12 atoms, spin-polarised, light settings): 9 s (200 k-points) and 16 s (216 k-points) on 16 vCPUs (AMD EPYC).", "r²SCAN relaxation (6 atoms, 7×7×7 k-mesh, 5 steps): 14 s on 4 vCPUs (AMD EPYC).", "r²SCAN relaxation (6 atoms, 1,024 k-points, 4 steps): 9 s on 16 vCPUs (AMD EPYC).", "r²SCAN single point with band energies (6 atoms, 432 k-points, bands at 209 k-points): 15 s on 4 vCPUs (AMD EPYC).", "Together these used 19 vCPU-minutes."]}}